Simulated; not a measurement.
{"series": "Crystals of W with 6 ligands bound by 1 C", "what_changes": "the ligands, or the crystal's form", "about": "These values are gathered from the members' own records, and the series may have further members that aren't given here. A pair of members is compared in the methods that have both. The methods disagree on it if two put it in opposite orders, each by more than any stated margin, and it's otherwise too close to tell if one is within that margin. Signs are counted likewise. A percentage is null where the mean size is within the margin. Agreement between methods doesn't show that they're right.", "quantities": [{"quantity": "the static energy of sublimation, in kJ/mol", "methods_and_checks": ["Plane-wave PAW DFT in VASP 6.6.1, at 520 eV, without spin–orbit coupling. rev-vdW-DF2 relaxed the crystal, with its cell and in its starting symmetry unless a mode at Γ proved clearly unstable, and the free molecule. r²SCAN-D4, r²SCAN+rVV10 and, in all but the dearest crystals, PBE0-D4 are single points on those structures. The compound is taken to stay this crystal and to evaporate whole: melting, other crystal forms, the loss of a ligand and decomposition weren't calculated, so a value doesn't show that it can be sublimed. In a check against measurements, rev-vdW-DF2 met our marks for enthalpies and temperatures, but missed our mark for changes between like compounds. They're mostly halides, carbonyls, cyclopentadienyls and β-diketonates, with no amide or alkoxide. Some vibrations, single points and gases' shapes were redone after its first scores. On 69 measured crystals the enthalpy's mean error was 13% in rev-vdW-DF2, 13% in r²SCAN-D4, 19% in r²SCAN+rVV10 and 11% in PBE0-D4, with biases of +8%, +3%, +17% and +3%. Part of that is the measurements', as two of one compound differ by 13% on average, in the 39 that have several. In rev-vdW-DF2 the change between 92 like pairs was off by 14 kJ/mol (81% of its mean size), with the right sign in 40 of the 53 changes of 10 kJ/mol or more. On 29, the kelvins at which a measured pressure is reached were off by 8%, 12%, 8% and 12%, in that order of methods, and the pressures by a mean 1.0, 1.6, 1.0 and 1.7 powers of ten. For the 16 metal-organics, hypothetical packings included, log10 of the calculated pressure over the measured one averaged +1.2, +1.9, +0.1 and +2.4, and 9 M(acac)3's entropies of sublimation were 12 to 20% too high, which r²SCAN+rVV10's high enthalpies offset. Hypothetical packings were off by 24% in 25 enthalpies and 15% in 6 temperatures, in rev-vdW-DF2. The worst temperature, ZrBr4's, was off by -44%."], "members": [{"member": "W(C3H6N2)(CO)5 (C3H6N2 is [C-]1=[NH+]CCN1) in P-1, COD 7100554", "note": "Free W(C3H6N2)(CO)5 has 1 mode under 15 cm⁻¹ in size. Unless it's only a group's turning, such a mode swings too far in the harmonic model, and each may overstate the pressure two to four times.", "rev-vdW-DF2": 120.6, "r²SCAN-D4": 119.6, "r²SCAN+rVV10": 131.8, "PBE0-D4": 119.2}, {"member": "W(C2HF2N)(CO)5 (C2HF2N is [C-]#[N+]C(F)F) in P-1, hypothetical, packed as its analogue in COD 2004267", "note": "Free W(C2HF2N)(CO)5 has 2 modes under 15 cm⁻¹ in size. Unless it's only a group's turning, such a mode swings too far in the harmonic model, and each may overstate the pressure two to four times.", "rev-vdW-DF2": 92.3, "r²SCAN-D4": 96.0, "r²SCAN+rVV10": 109.9, "PBE0-D4": 92.6}, {"member": "W(C5H8N2)(CO)5 (C5H8N2 is Cn1[c-][n+](C)cc1) in Cc, hypothetical, packed as its analogue in COD 4114805", "rev-vdW-DF2": 113.7, "r²SCAN-D4": 111.0, "r²SCAN+rVV10": 123.7, "PBE0-D4": 110.5}, {"member": "W(C9H14N2)(CO)5 (C9H14N2 is C=CCN1[C-]=[N+](CC=C)CC1) in P2_1/c, COD 7100555", "rev-vdW-DF2": 131.0, "r²SCAN-D4": 124.5, "r²SCAN+rVV10": 140.8, "PBE0-D4": 121.7}], "agreement": {"margin": 2.0, "all methods": {"on_each_member's_sign": {"agree": 4, "disagree": 0}, "on_each_pair's_order": {"agree": 6, "disagree": 0}}, "r²SCAN-D4 against rev-vdW-DF2": {"on_each_member's_sign": {"agree": 4, "disagree": 0}, "on_each_pair's_order": {"agree": 6, "disagree": 0}, "mean_difference": -1.62, "mean_absolute_difference_as_percent_of_the_mean_size": 3.0, "mean_absolute_difference_in_changes_between_members_as_percent_of_their_mean_size": 26.3}, "r²SCAN+rVV10 against rev-vdW-DF2": {"on_each_member's_sign": {"agree": 4, "disagree": 0}, "on_each_pair's_order": {"agree": 6, "disagree": 0}, "mean_difference": 12.2, "mean_absolute_difference_as_percent_of_the_mean_size": 10.6, "mean_absolute_difference_in_changes_between_members_as_percent_of_their_mean_size": 20.0}, "PBE0-D4 against rev-vdW-DF2": {"on_each_member's_sign": {"agree": 4, "disagree": 0}, "on_each_pair's_order": {"agree": 6, "disagree": 0}, "mean_difference": -3.4, "mean_absolute_difference_as_percent_of_the_mean_size": 3.1, "mean_absolute_difference_in_changes_between_members_as_percent_of_their_mean_size": 24.9}}}, {"quantity": "the temperature at which the crystal's vapour pressure is 133 Pa, in K", "methods_and_checks": ["Plane-wave PAW DFT in VASP 6.6.1, at 520 eV, without spin–orbit coupling. rev-vdW-DF2 relaxed the crystal, with its cell and in its starting symmetry unless a mode at Γ proved clearly unstable, and the free molecule. r²SCAN-D4, r²SCAN+rVV10 and, in all but the dearest crystals, PBE0-D4 are single points on those structures. The compound is taken to stay this crystal and to evaporate whole: melting, other crystal forms, the loss of a ligand and decomposition weren't calculated, so a value doesn't show that it can be sublimed. Every method shares rev-vdW-DF2's harmonic vibrations. The crystal has no thermal expansion or disorder, which overstates the entropy of sublimation and the pressure. The gas is ideal, with one conformer and any mirror image. Above its melting point the real pressure is the liquid's, which is lower. In a check against measurements, rev-vdW-DF2 met our marks for enthalpies and temperatures, but missed our mark for changes between like compounds. They're mostly halides, carbonyls, cyclopentadienyls and β-diketonates, with no amide or alkoxide. Some vibrations, single points and gases' shapes were redone after its first scores. On 69 measured crystals the enthalpy's mean error was 13% in rev-vdW-DF2, 13% in r²SCAN-D4, 19% in r²SCAN+rVV10 and 11% in PBE0-D4, with biases of +8%, +3%, +17% and +3%. Part of that is the measurements', as two of one compound differ by 13% on average, in the 39 that have several. In rev-vdW-DF2 the change between 92 like pairs was off by 14 kJ/mol (81% of its mean size), with the right sign in 40 of the 53 changes of 10 kJ/mol or more. On 29, the kelvins at which a measured pressure is reached were off by 8%, 12%, 8% and 12%, in that order of methods, and the pressures by a mean 1.0, 1.6, 1.0 and 1.7 powers of ten. For the 16 metal-organics, hypothetical packings included, log10 of the calculated pressure over the measured one averaged +1.2, +1.9, +0.1 and +2.4, and 9 M(acac)3's entropies of sublimation were 12 to 20% too high, which r²SCAN+rVV10's high enthalpies offset. Hypothetical packings were off by 24% in 25 enthalpies and 15% in 6 temperatures, in rev-vdW-DF2. The worst temperature, ZrBr4's, was off by -44%."], "members": [{"member": "W(C3H6N2)(CO)5 (C3H6N2 is [C-]1=[NH+]CCN1) in P-1, COD 7100554", "note": "Free W(C3H6N2)(CO)5 has 1 mode under 15 cm⁻¹ in size. Unless it's only a group's turning, such a mode swings too far in the harmonic model, and each may overstate the pressure two to four times.", "rev-vdW-DF2": 393.0, "r²SCAN-D4": 389.0, "r²SCAN+rVV10": 432.0, "PBE0-D4": 388.0}, {"member": "W(C2HF2N)(CO)5 (C2HF2N is [C-]#[N+]C(F)F) in P-1, hypothetical, packed as its analogue in COD 2004267", "note": "Free W(C2HF2N)(CO)5 has 2 modes under 15 cm⁻¹ in size. Unless it's only a group's turning, such a mode swings too far in the harmonic model, and each may overstate the pressure two to four times.", "rev-vdW-DF2": 269.0, "r²SCAN-D4": 280.0, "r²SCAN+rVV10": 323.0, "PBE0-D4": 270.0}, {"member": "W(C5H8N2)(CO)5 (C5H8N2 is Cn1[c-][n+](C)cc1) in Cc, hypothetical, packed as its analogue in COD 4114805", "rev-vdW-DF2": 362.0, "r²SCAN-D4": 353.0, "r²SCAN+rVV10": 396.0, "PBE0-D4": 351.0}, {"member": "W(C9H14N2)(CO)5 (C9H14N2 is C=CCN1[C-]=[N+](CC=C)CC1) in P2_1/c, COD 7100555", "rev-vdW-DF2": 393.0, "r²SCAN-D4": 373.0, "r²SCAN+rVV10": 425.0, "PBE0-D4": 364.0}], "agreement": {"margin": 5.0, "all methods": {"on_each_member's_sign": {"agree": 4, "disagree": 0}, "on_each_pair's_order": {"agree": 5, "disagree": 0, "too_close_to_tell": 1}}, "r²SCAN-D4 against rev-vdW-DF2": {"on_each_member's_sign": {"agree": 4, "disagree": 0}, "on_each_pair's_order": {"agree": 5, "disagree": 0, "too_close_to_tell": 1}, "mean_difference": -5.5, "mean_absolute_difference_as_percent_of_the_mean_size": 3.1, "mean_absolute_difference_in_changes_between_members_as_percent_of_their_mean_size": 24.3}, "r²SCAN+rVV10 against rev-vdW-DF2": {"on_each_member's_sign": {"agree": 4, "disagree": 0}, "on_each_pair's_order": {"agree": 5, "disagree": 0, "too_close_to_tell": 1}, "mean_difference": 39.8, "mean_absolute_difference_as_percent_of_the_mean_size": 11.2, "mean_absolute_difference_in_changes_between_members_as_percent_of_their_mean_size": 17.6}, "PBE0-D4 against rev-vdW-DF2": {"on_each_member's_sign": {"agree": 4, "disagree": 0}, "on_each_pair's_order": {"agree": 5, "disagree": 0, "too_close_to_tell": 1}, "mean_difference": -11.0, "mean_absolute_difference_as_percent_of_the_mean_size": 3.2, "mean_absolute_difference_in_changes_between_members_as_percent_of_their_mean_size": 23.8}}}]}